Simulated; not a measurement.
{"formula": "LuBiO4", "space_group": "C2/c", "property": "lattice thermal conductivity", "of": {"temperature_K": 300}, "method": {"name": "the phonons' Boltzmann equation with three-phonon, four-phonon and isotope scattering, and wave-like tunnelling between branches, on forces from r²SCAN", "program": "The DFT code, phono3py 4.13 and FourPhonon 1.3, with our own scripts for the force constants", "known_error": "In our test of r²SCAN near 300 K on 44 crystals that are bonded in three dimensions, it lay typically 13% above single crystals' measured values and 50% above polycrystals', and one in ten was off by a factor of 2."}, "notes": ["The crystal is taken as perfectly ordered, and any mixing of its elements on one kind of site, as in a solid solution, would usually lower the conductivity, and greatly if their masses differ widely.", "The conductivity is a mean over directions, for the perfect lattice as it is at 0 K, whether or not that survives to this temperature.", "The force constants were fitted to the forces in 118 randomly displaced supercells, with Born charges found by perturbation theory with r²SCAN.", "The strongest bonds set the cubic forces' share, which says little of a loosely held atom.", "The carriers' medians are weighted by the heat that each mode carries, and that of the free path needn't be the product of the other two. These medians follow whichever modes still carry the heat, so more scattering can raise them.", "Branches are counted from the lowest at each wavevector.", "The phonons' mesh has 770 wavevectors, and a listed mode's share of the heat is that of all its equivalent wavevectors together. The modes nearest Γ also stand for the longer waves that the mesh misses, so their shares, and those of the lowest frequencies, depend on the mesh.", "Tunnelling between branches is in the conductivity, and is left out of the shares of the heat and of the medians.", "The grains' walls are taken to scatter every phonon. The values by axis within one grain have the bulk crystal's tunnelling.", "An element's sites are numbered in the order in which the structure lists them.", "Wavevectors q are in the reciprocal axes of the conventional cell. After ≡ comes the shortest equivalent one.", "The vibrations are calculated without spin–orbit coupling, which can shift them with such heavy atoms."], "structure": {"cell": {"a": 7.169, "b": 10.979, "c": 5.201, "beta": 131.8}, "sites": [["Lu", "4e", 0, 0.134, 0.25], ["Bi", "4e", 0, 0.6065, 0.25], ["O", "8f", 0.1824, 0.2807, 0.672], ["O", "8f", 0.248, 0.0279, 0.761]], "relaxed_in": "r²SCAN", "starting_structure": "a calculated one from the Open Quantum Materials Database"}, "values": {"conductivity_W_per_m_K": 3.8, "conductivity_by_axis_W_per_m_K": {"a": 4.7, "b": 2.9, "c": 4.2}, "principal_conductivities_W_per_m_K": [2.9, 3.8, 4.7], "isotopically_pure_conductivity_W_per_m_K": 3.8, "conductivity_in_100_nm_grains_W_per_m_K": 2.9, "conductivity_by_axis_within_one_100_nm_grain_W_per_m_K": {"a": 3.5, "b": 2.1, "c": 3.3}, "frequency_below_which_heat_is_carried_in_100_nm_grains_cm-1": {"50%": 73, "90%": 317}, "percent_of_heat_by_the_lowest_three_branches_in_100_nm_grains": 56, "lattice_thermal_diffusivity_mm2_per_s": 1.5, "isochoric_heat_capacity_MJ_per_m3_K": 2.6, "heat_carriers": {"median_free_path_nm": 15, "median_speed_km_per_s": 2.4, "median_lifetime_ps": 6.1, "percent_of_heat_capacity_that_carries_half_the_heat": 1.2}, "frequency_below_which_heat_is_carried_cm-1": {"50%": 59, "90%": 255}, "percent_of_heat_by_frequency_cm-1": {"0 to 50": 43, "50 to 100": 28, "100 to 150": 13, "150 to 200": 4, "200 to 250": 3, "250 to 300": 2, "300 to 350": 2, "350 to 400": 2, "over 400": 4}, "percent_of_heat_by_branch": {"1": 16, "2": 27, "3": 23, "4": 3, "5": 3, "6": 4, "7 to 36": 24}, "modes_that_carry_the_most_heat": [{"branch": 3, "at": "q = (0, 1/5, 0)", "equivalent_wavevectors": 2, "frequency_cm-1": 30, "speed_km_per_s": 4.8, "lifetime_ps": 51, "percent_of_heat": 3.7}, {"branch": 2, "at": "q = (1/7, 0, −1/11)", "equivalent_wavevectors": 2, "frequency_cm-1": 22, "speed_km_per_s": 3.2, "lifetime_ps": 86, "percent_of_heat": 3.2}, {"branch": 2, "at": "q = (1/7, 1/5, −1/11)", "equivalent_wavevectors": 4, "frequency_cm-1": 27, "speed_km_per_s": 2.9, "lifetime_ps": 48, "percent_of_heat": 2.5}, {"branch": 3, "at": "q = (1/7, 0, 0)", "equivalent_wavevectors": 2, "frequency_cm-1": 48, "speed_km_per_s": 5.2, "lifetime_ps": 21, "percent_of_heat": 2.3}, {"branch": 3, "at": "q = (0, 0, 1/11)", "equivalent_wavevectors": 2, "frequency_cm-1": 37, "speed_km_per_s": 4.8, "lifetime_ps": 21, "percent_of_heat": 2.0}, {"branch": 3, "at": "q = (1/7, 1/5, 0)", "equivalent_wavevectors": 4, "frequency_cm-1": 52, "speed_km_per_s": 4.7, "lifetime_ps": 13, "percent_of_heat": 1.8}, {"branch": 2, "at": "q = (0, 1/5, 1/11)", "equivalent_wavevectors": 4, "frequency_cm-1": 28, "speed_km_per_s": 2.7, "lifetime_ps": 37, "percent_of_heat": 1.8}, {"branch": 2, "at": "q = (0, 0, 1/11)", "equivalent_wavevectors": 2, "frequency_cm-1": 23, "speed_km_per_s": 3.3, "lifetime_ps": 39, "percent_of_heat": 1.8}], "heat_capacity_weighted_anharmonic_linewidth_percent_of_frequency": 3.0, "cubic_forces_at_classical_thermal_displacements_percent_of_harmonic": 16, "four_phonon_percent_of_heat_carrying_phonons_scattering": 7, "tunnelling_percent_of_conductivity": 10}, "ground_state": {"method": "r²SCAN", "program": "dft", "energy_above_hull_meV_per_atom": 0, "magnetic_order": "none"}, "notes_on_the_results": {"notes": ["The direction of the lowest principal value lies along b.", "The conductivity would be 7% higher without four-phonon scattering, and 1% lower in the relaxation-time approximation.", "Our own correction for the longest sound waves, which phono3py's mesh samples poorly, gives 12% of the conductivity.", "Tunnelling isn't calculated again for the mean values without four-phonon scattering, with one isotope of each element and in grains, but is held at 0.37 W/(m K).", "By the fitted force constants, the lowest optical mode at Γ is 85 cm⁻¹, moving the atoms mostly along b, with 51% of its kinetic energy on Bi, 39% on Lu and 11% on O; and the lowest mode of the waves that double the cell, at the zone-boundary point q = (1, 0, 0) ≡ (0, 1, 0), is 46 cm⁻¹, moving the atoms mostly along a, with 48% of its kinetic energy on Bi, 40% on Lu and 12% on O (12% on O1).", "A separate calculation of its harmonic spectrum, by frozen waves, found no imaginary mode at its own wavevectors.", "The remaining notes are on the crystal's structure and ground state.", "At its size, the gap in r²SCAN is typically 20 to 40% too narrow, by our tests, and can be under half the real one."]}, "run_times": {"this_property": ["Drawing of randomly displaced supercells: 1 s on 4 vCPUs (AMD EPYC).", "r²SCAN single point, 112 runs: from 11 s (36 atoms, 18 k-points) to 39 s (60 atoms, 24 k-points) on 16 vCPUs (AMD EPYC), summing to 34 min.", "r²SCAN single point, 10 runs (36 atoms): from 23 s (12 k-points) to 32 s (16 k-points) on 4 vCPUs (AMD EPYC), summing to 4.5 min.", "r²SCAN DFPT permittivity and Born charges with their ground state (12 atoms, 144 k-points, further k-points of its own for the field's response): 2.5 min on 16 vCPUs (Intel Xeon).", "phono3py and FourPhonon, phonon Boltzmann transport with three-phonon scattering and randomly sampled four-phonon processes, after a fit of force constants to given forces (12 atoms, 770 three-phonon q-points): 5.7 min on 16 vCPUs (Intel Xeon).", "Together these used 12 vCPU-hours."]}}